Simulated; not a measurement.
{"formula": "CsCO2N6", "space_group": "P2_1/c", "property": "elastic stiffness", "method": {"name": "r²SCAN, from the stresses under strains of about 1% with the atoms relaxed, at 0 K", "program": "dft", "known_error": "In our tests of r²SCAN on semiconductors and insulators without moments, the bulk modulus was typically 6% from the measured one (167 crystals), and the shear modulus 4%, mostly too high (57)."}, "notes": ["The constants are the independent ones, in Voigt's notation, with x along a and y in the plane of a and b.", "The first three moduli are a polycrystal's, as Hill's means of Reuss's and Voigt's bounds, and they give the sound speeds and the Debye temperature. The hydrostatic bulk modulus is a single crystal's, in the limit of zero pressure. The minimum conductivity is Cahill's estimate of what vibrations alone would carry in the same solid fully disordered, at high temperature, and isn't the crystal's.", "An elastically stable crystal can still have unstable vibrations.", "The remaining notes are on the crystal's structure and ground state.", "The gap in r²SCAN is typically 20 to 30% too narrow, by our tests."], "caution": "Some of these results are doubtful; see the notes after them.", "structure": {"cell": {"a": 5.666, "b": 12.574, "c": 8.842, "beta": 92.12}, "sites": [["Cs", "4e", 0.2102, 0.1472, 0.0693], ["C", "4e", 0.4121, 0.5356, 0.0273], ["O", "4e", 0.3018, 0.607, 0.5653], ["O", "4e", 0.4869, 0.1666, 0.7416], ["N", "4e", 0.1071, 0.6411, 0.0308], ["N", "4e", 0.1776, 0.5706, 0.7892], ["N", "4e", 0.1979, 0.631, 0.1666], ["N", "4e", 0.2396, 0.5821, 0.9403], ["N", "4e", 0.3388, 0.6178, 0.7049], ["N", "4e", 0.3875, 0.5668, 0.169]], "relaxed_in": "r²SCAN", "starting_structure": "a measured one from the Crystallography Open Database"}, "values": {"bulk_modulus_GPa": 13.4, "shear_modulus_GPa": 4.4, "young_modulus_GPa": 11.9, "poisson_ratio": 0.35, "elastically_stable": true, "elastic_constants_GPa": {"C11": 24.5, "C12": 12.3, "C13": 15.8, "C22": 18.7, "C23": 3.8, "C33": 24.5, "C44": 3.8, "C55": 3.3, "C66": 9.4, "C15": 1.9, "C25": 1.4, "C35": -1.8, "C46": 3.7}, "density_g_per_cm3": 2.75, "hydrostatic_bulk_modulus_GPa": 12.2, "bulk_modulus_bounds_GPa": [12.2, 14.6], "shear_modulus_bounds_GPa": [3.1, 5.7], "universal_anisotropy_index": 4.3, "bulk_over_shear_modulus": 3.05, "young_moduli_along_x_y_z_GPa": [7.4, 11.3, 10.3], "linear_compressibilities_along_x_y_z_per_TPa": [-13.6, 53.3, 41.9], "longitudinal_sound_speed_km_per_s": 2.65, "transverse_sound_speed_km_per_s": 1.26, "mean_sound_speed_km_per_s": 1.42, "debye_temperature_K": 169, "minimum_lattice_thermal_conductivity_W_per_m_K": 0.46}, "ground_state": {"method": "r²SCAN", "program": "dft", "energy_above_hull_meV_per_atom": 679, "magnetic_order": "none"}, "notes_on_the_results": {"notes": ["The crystal is so anisotropic that its polycrystal's shear modulus, and what follows from that, is only a rough guide."]}, "run_times": {"this_property": ["r²SCAN relaxation in a fixed cell for the elastic constants, 9 runs (40 atoms, 36 k-points): from 23 s (6 steps) to 72 s (10 steps) on 16 vCPUs (AMD EPYC), summing to 7.4 min."]}}